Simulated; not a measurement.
{"formula": "BaYAuSe3", "space_group": "C2/m", "property": "orbital make-up of the electronic states", "method": {"name": "r²SCAN+rVV10, with Löwdin's projections of the states", "program": "our DFT code", "known_error": "In our tests on 61 crystals, our DFT code and VASP agreed within 0.05 eV on a centre and 1 point on a share nine times in ten, but another choice of orbitals often changes a share by 10 to 60% of itself, and typically moves a centre by 0.1 eV, or by 0.3 for an early metal's d and 0.7 for a metal's p."}, "notes": ["Our DFT code projects the states on free atoms' orbitals, made orthogonal by Löwdin's method, and our own script averages over energy, so counts and shares are approximate.", "A shell's centre is the mean energy of the middle 80% of its filled states, over all its element's atoms, and its marks are the means around their 10% and 90% points. Its count includes its share of the bonds, so a formally empty shell has one too.", "Energies are from the valence-band top, and states are counted down to −12 eV, or −17 for Ba 5p, Y 4d and Se 4p. A shell may have gaps between its marks, so its centre is a mean and needn't be a level. Weight in a distant band can pull a mark far out, and the centre too.", "The shares of the highest filled and the lowest empty state are means over any states that are degenerate with them. Those within 0.3 eV can differ, since a flatter band nearby can outweigh that state.", "The empty d shell of Ba is projected on for the shares, and not for the counts.", "The d shells of Ba and Y are wide enough to take in part of the neighbours' states, so their weight in the filled states can be too high.", "These states are calculated without spin–orbit coupling, which would split Au 5d, Ba 5p and Se 4p, and could mix or swap the make-up of the band edges.", "The remaining notes are on the crystal's structure and ground state.", "The ground state's two gaps alone don't show whether spin–orbit coupling has inverted the bands."], "caution": "Some of these results are doubtful; see the notes after them.", "structure": {"cell": {"a": 18.395, "b": 4.17, "c": 8.622, "beta": 100.65}, "sites": [["Ba", "4i", 0.1305, 0, 0.5799], ["Y", "4i", 0.1634, 0, 0.0889], ["Au", "4i", 0.4572, 0, 0.7863], ["Se", "2a", 0, 0, 0], ["Se", "2d", 0, 0.5, 0.5], ["Se", "4i", 0.3161, 0, 0.6767], ["Se", "4i", 0.3242, 0, 0.1294]], "relaxed_in": "r²SCAN+rVV10", "starting_structure": "a calculated one from the Open Quantum Materials Database"}, "values": {"filled_shells": {"Ba 5p": {"electrons_per_atom": 6.0, "centre_eV": -12.97, "lower_mark_eV": -13.9, "upper_mark_eV": -11.9}, "Y 4d": {"electrons_per_atom": 1.8, "centre_eV": null, "lower_mark_eV": null, "upper_mark_eV": -1.6}, "Au 5d": {"electrons_per_atom": 9.7, "centre_eV": -3.7, "lower_mark_eV": -4.8, "upper_mark_eV": -1.7}, "Se 4p": {"electrons_per_atom": 4.9, "centre_eV": -2.76, "lower_mark_eV": -4.9, "upper_mark_eV": -1.2}}, "shares_within_0.3_eV_of_the_valence_band_top_percent": {"Se 4p": 62, "Au 5d": 27, "Y 4d": 5, "Ba 5d": 2, "the rest": 4}, "shares_within_0.3_eV_of_the_conduction_band_bottom_percent": {"Se 4p": 24, "Ba 5d": 11, "Au 5d": 5, "Y 4d": 3, "the rest": 57}, "shares_of_the_highest_filled_state_percent": {"Se 4p": 66, "Au 5d": 27, "Y 4d": 4, "Ba 5d": 2, "the rest": 2}, "shares_of_the_lowest_empty_state_percent": {"Se 4p": 16, "Ba 5d": 12, "Au 5d": 4, "Y 4d": 2, "the rest": 66}}, "ground_state": {"method": "r²SCAN+rVV10", "program": "our DFT code", "energy_above_hull_meV_per_atom": 88, "magnetic_order": "none"}, "notes_on_the_results": {"notes": ["Part of Y 4d lies far down, among the s bands, which pull its lower mark down to −11.5 eV, and can pull its centre too, which comes out at −3.73 eV, so neither is given as a value.", "The highest energy at which Ba 5p holds most of the states is −12.45 eV, with no empty range between that and the next filled states.", "The rest of the states lies in shells that aren't named, such as most elements' outer s, or in no orbital, as between the atoms. At the conduction-band bottom it is so large that the named shells are a poor description. Most metals' empty p shells aren't projected on, so their neighbours' counts and shares take in part of that weight.", "The remaining notes are on the crystal's structure and ground state.", "Another structure of this formula, one built by analogy with a form of BaGdAuSe₃, in space group Cmcm, lies 72 meV per atom below the crystal.", "In r²SCAN+rVV10, a gap as narrow as this crystal's is often half the real one, or less."]}, "run_times": {"this_property": ["Our DFT code, r²SCAN+rVV10 single point with density of states, 2 runs (12 atoms, 196 k-points, 1,372-point k-mesh for the density of states): 56 to 99 s each on 16 vCPUs.", "Of these, the runs added for the analysis of the shells (methods run: r²SCAN+rVV10) used 15 vCPU-minutes.", "Of these, the runs added for the analysis of the band edges (methods run: r²SCAN+rVV10) used 26 vCPU-minutes.", "A calculation may also rest on runs that weren't added for it."]}}